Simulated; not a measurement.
{"formula": "Zn4MnSe5", "space_group": "R3m", "property": "orbital make-up of the electronic states", "method": {"name": "r²SCAN, with Löwdin's projections of the states", "program": "our DFT code", "known_error": "In our tests on 61 crystals, our DFT code and VASP agreed within 0.05 eV on a centre and 1 point on a share nine times in ten, but another choice of orbitals often changes a share by 10 to 60% of itself, and typically moves a centre by 0.1 eV, or by 0.3 for an early metal's d and 0.7 for a metal's p."}, "notes": ["Our DFT code projects the states on free atoms' orbitals, made orthogonal by Löwdin's method, and our own script averages over energy, so counts and shares are approximate.", "A shell's centre is the mean energy of the middle 80% of its filled states, over all its element's atoms, and its marks are the means around their 10% and 90% points. Its count includes its share of the bonds, so a formally empty shell has one too.", "In our tests against measurement (in arXiv:1505.05245 and arXiv:2007.11150), r²SCAN put the d states of Zn and Cd 1.6 to 3.2 eV too high.", "Energies are from the valence-band top, and states are counted down to −12 eV, or −17 for Zn 3d and Se 4p. A shell may have gaps between its marks, so its centre is a mean and needn't be a level. Weight in a distant band can pull a mark far out, and the centre too.", "The shares of the highest filled and the lowest empty state are means over any states that are degenerate with them. Those within 0.3 eV can differ, since a flatter band nearby can outweigh that state.", "These states are calculated without spin–orbit coupling, which would split Se 4p.", "The remaining notes are on the crystal's structure and ground state.", "r²SCAN can choose the wrong magnetic order, or give one to a crystal that really has none."], "caution": "Some of these results are doubtful; see the notes after them.", "structure": {"cell": {"a": 4.022, "c": 49.624}, "sites": [["Zn", "3a", 0, 0, 0], ["Zn", "3a", 0, 0, 0.1972], ["Zn", "3a", 0, 0, 0.399], ["Zn", "3a", 0, 0, 0.7981], ["Mn", "3a", 0, 0, 0.5983], ["Se", "3a", 0, 0, 0.1477], ["Se", "3a", 0, 0, 0.3496], ["Se", "3a", 0, 0, 0.5471], ["Se", "3a", 0, 0, 0.7487], ["Se", "3a", 0, 0, 0.9505]], "relaxed_in": "r²SCAN", "starting_structure": "a calculated one from the Alexandria database"}, "values": {"filled_shells": {"Zn 3d": {"electrons_per_atom": 10.0, "centre_eV": -6.47, "lower_mark_eV": -6.7, "upper_mark_eV": -6.0}, "Mn 3d": {"electrons_per_atom": 5.3, "centre_eV": -2.46, "lower_mark_eV": -3.7, "upper_mark_eV": -0.6}, "Se 4p": {"electrons_per_atom": 5.2, "centre_eV": -2.54, "lower_mark_eV": -5.2, "upper_mark_eV": -0.8}}, "shares_within_0.3_eV_of_the_valence_band_top_percent": {"Se 4p": 68, "Mn 3d": 26, "Zn 3d": 2, "the rest": 4}, "shares_within_0.3_eV_of_the_conduction_band_bottom_percent": {"Se 4p": 7, "Mn 3d": 3, "the rest": 90}, "shares_of_the_highest_filled_state_percent": {"Se 4p": 68, "Mn 3d": 26, "Zn 3d": 3, "the rest": 3}, "shares_of_the_lowest_empty_state_percent": {"Se 4p": 2, "Mn 3d": 1, "the rest": 98}}, "ground_state": {"method": "r²SCAN", "program": "our DFT code", "energy_above_hull_meV_per_atom": 6, "magnetic_order": "antiferromagnetic"}, "notes_on_the_results": {"notes": ["The rest of the states lies in shells that aren't named, such as most elements' outer s, or in no orbital, as between the atoms. At the conduction-band bottom it is so large that the named shells are a poor description. Most metals' empty p shells aren't projected on, so their neighbours' counts and shares take in part of that weight.", "The remaining notes are on the crystal's structure and ground state.", "A non-collinear magnetic order, of which none was calculated, is likely to be lower.", "In its magnetic order, a distortion shifts atoms by up to 0.02 Å, which is averaged out in the structure that is given.", "Without a U, the gap in r²SCAN of a compound with moments on an open d shell can be several times too narrow."]}, "run_times": {"this_property": ["Our DFT code, r²SCAN single point with density of states (40 atoms, 4×4×4 k-mesh, 392-point k-mesh for the density of states, spin-polarised): 13 min on 16 vCPUs (AMD EPYC)."]}}